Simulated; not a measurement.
{"formula": "Hf2Cu7", "space_group": "C2/m", "property": "electric field gradients and quadrupole couplings", "method": {"name": "r²SCAN", "program": "dft", "known_error": "In our tests on 74 crystals, 83 quadrupole couplings of various elements lay typically 10% from the measured ones, and within 25% four times in five, though small ones can be far off."}, "notes": ["The gradients are for atoms at rest. Vzz is the tensor's principal value of largest size. A coupling is the size of eQVzz/h, for the isotope's tabulated quadrupole moment Q (Stone, IAEA, INDC(NDS)-0833, 2021). A site's number counts its element's sites in the structure's order.", "Spin–orbit coupling is left out, which can move the gradients at and beside Hf. In our tests it moved some heavy elements' by next to nothing, and Bi's in Bi₂Se₃ by over half."], "caution": "Some of these results are doubtful; see the notes after them.", "values": {"sites": {"Hf": {"Vzz_1e21_V_per_m2": 7.76, "asymmetry": 0.99, "isotope": "177Hf", "quadrupole_coupling_size_MHz": 632, "highest_NQR_line_MHz": 121}, "Cu1": {"Vzz_1e21_V_per_m2": 1.61, "asymmetry": 0.49, "Vzz_axis": "along a", "isotope": "63Cu", "quadrupole_coupling_size_MHz": 8.59, "highest_NQR_line_MHz": 4.46}, "Cu2": {"Vzz_1e21_V_per_m2": -1.41, "asymmetry": 0.48, "Vzz_axis": "at 39° to its shortest bond (to Cu)", "isotope": "63Cu", "quadrupole_coupling_size_MHz": 7.5, "highest_NQR_line_MHz": 3.89}, "Cu3": {"Vzz_1e21_V_per_m2": 2.72, "asymmetry": 0.65, "Vzz_axis": "at 70° to its shortest bond (to Cu)", "isotope": "63Cu", "quadrupole_coupling_size_MHz": 14.4, "highest_NQR_line_MHz": 7.71}}}, "structure": {"cell": {"a": 4.736, "b": 8.302, "c": 6.462, "beta": 106.84}, "sites": [["Hf", "4i", 0.3929, 0, 0.7342], ["Cu", "2a", 0, 0, 0], ["Cu", "4e", 0.25, 0.25, 0], ["Cu", "8j", 0.1372, 0.1618, 0.3493]], "relaxed_in": "r²SCAN", "starting_structure": "a guess, made by putting other elements into another crystal's structure, and relaxing or resizing it with learned potentials"}, "ground_state": {"method": "r²SCAN", "program": "dft", "energy_above_hull_meV_per_atom": 0, "magnetic_order": "none"}, "notes_on_the_results": {"notes": ["By Löwdin's projections, Cu1's d orbitals hold 9.71 electrons, and dxy + dx²−y² − (dxz + dyz)/2 − dz² is +0.04, with z along the axis of Vzz; Cu2's d orbitals hold 9.71 electrons, and dxy + dx²−y² − (dxz + dyz)/2 − dz² is −0.01, with z along the axis of Vzz; Cu3's d orbitals hold 9.69 electrons, and dxy + dx²−y² − (dxz + dyz)/2 − dz² is +0.01, with z along the axis of Vzz. These counts move charge from anions to cations, so they compare only between sites with like neighbours, and to about 0.03 electron. A positive imbalance makes Vzz more positive, but uneven p orbitals, which aren't counted, often outweigh it.", "At Hf, a coarser mesh of k-points may change the gradient by up to a quarter, or by 0.04 × 10²¹ V/m² where it is small.", "Where the asymmetry is near 1, Vzz's sign and axis say little."]}, "run_times": {"this_property": ["r²SCAN single point with electric field gradients, 2 runs (9 atoms): 39 s (1,680 k-points) and 73 s (3,468 k-points) on 16 vCPUs (AMD EPYC).", "r²SCAN single point (9 atoms, 756 k-points): 23 s on 16 vCPUs (AMD EPYC).", "Together these used 36 vCPU-minutes."]}}